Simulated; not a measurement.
{"formula": "W4Rh5Zn", "space_group": "P4/mmm", "property": "orbital make-up of the electronic states", "method": {"name": "r²SCAN, with Löwdin's projections of the states", "program": "our DFT code", "known_error": "In our tests on 61 crystals, our DFT code and VASP agreed within 0.05 eV on a centre and 1 point on a share nine times in ten, but another choice of orbitals often changes a share by 10 to 60% of itself, and typically moves a centre by 0.1 eV, or by 0.3 for an early metal's d and 0.7 for a metal's p."}, "notes": ["Our DFT code projects the states on free atoms' orbitals, made orthogonal by Löwdin's method, and our own script averages over energy, so counts and shares are approximate.", "A shell's centre is the mean energy of the middle 80% of its filled states, over all its element's atoms, and its marks are the means around their 10% and 90% points. Its count includes its share of the bonds, so a formally empty shell has one too.", "In our tests against measurement (in arXiv:1505.05245 and arXiv:2007.11150), r²SCAN put the d states of Zn and Cd 1.6 to 3.2 eV too high.", "Energies are from the Fermi level, and states are counted down to −12 eV, or −17 for W 5d and Zn 3d. A shell may have gaps between its marks, so its centre is a mean and needn't be a level. Weight in a distant band can pull a mark far out, and the centre too.", "Densities of states are of both spins, and are converged to about 5%, except beside narrow peaks and in dips. Those at the Fermi level are averaged over about 0.1 eV, so beside a steep edge they take in its tail.", "The rest of the states lies in shells that aren't named, such as most elements' outer s, or in no orbital, as between the atoms. Most metals' empty p shells aren't projected on, so their neighbours' counts and shares take in part of that weight.", "These states are calculated without spin–orbit coupling, which would split W 5d."], "structure": {"cell": {"a": 2.761, "c": 18.854}, "sites": [["W", "2g", 0, 0, 0.103], ["W", "2g", 0, 0, 0.3089], ["Rh", "1c", 0.5, 0.5, 0], ["Rh", "2h", 0.5, 0.5, 0.2052], ["Rh", "2h", 0.5, 0.5, 0.4061], ["Zn", "1b", 0, 0, 0.5]], "relaxed_in": "r²SCAN", "starting_structure": "a calculated one from the Alexandria database"}, "values": {"filled_shells": {"W 5d": {"electrons_per_atom": 4.8, "centre_eV": -3.02, "lower_mark_eV": -5.6, "upper_mark_eV": -0.7}, "Rh 4d": {"electrons_per_atom": 8.2, "centre_eV": -3.15, "lower_mark_eV": -5.5, "upper_mark_eV": -1.1}, "Zn 3d": {"electrons_per_atom": 10.0, "centre_eV": -7.1, "lower_mark_eV": -7.5, "upper_mark_eV": -6.1}}, "states_at_the_fermi_level_per_eV_per_atom": 0.45, "mean_states_per_eV_per_atom_in_ranges_from_the_fermi_level": {"−1.5 to 0 eV": 0.9, "−0.3 to 0 eV": 0.54, "0 to 0.3 eV": 0.41, "0 to 1.5 eV": 0.65}, "shares_at_the_fermi_level_percent": {"W 5d": 48, "Rh 4d": 37, "the rest": 14}, "states_at_the_fermi_level_per_eV_per_atom_of_its_element": {"W 5d": 0.54, "Rh 4d": 0.33, "Zn 3d": 0.014}}, "ground_state": {"method": "r²SCAN", "program": "our DFT code", "energy_above_hull_meV_per_atom": 30, "magnetic_order": "none"}, "notes_on_the_results": {"notes": ["Within 1.5 eV of the Fermi level the density of states, per eV and atom and averaged over about 0.1 eV, is highest (1.35) at the lower end of that range. Within 1.5 eV of the Fermi level it is lowest (0.37) at +0.40 eV."]}, "run_times": {"this_property": ["Our DFT code, r²SCAN single point with density of states (10 atoms, 507 k-points, 2,304-point k-mesh for the density of states): 25 s on 16 vCPUs (AMD EPYC)."]}}